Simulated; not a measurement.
{"series": "dissociative adsorption, as the site's atoms change (reaction: SiH₂Cl₂(g) → SiHCl₂* + H*; crystal: Ge; face: (001)-2×1; cover of the other sites: H; site: the two atoms of one dimer)", "what_changes": "the site's atoms", "about": "These values are gathered from the members' own records, and the series may have further members that aren't given here. A pair of members is compared in the methods that have both. The methods disagree on it if two put it in opposite orders, each by more than any stated margin, and it's otherwise too close to tell if one is within that margin. Signs are counted likewise. A percentage is null where the mean size is within the margin. Agreement between methods doesn't show that they're right.", "quantities": [{"quantity": "the barrier from the lowest earlier minimum on the surface to the saddle, in eV"}, {"quantity": "the largest rise on the whole way from the reactants to the products, any desorption included, in eV"}, {"quantity": "the saddle's energy from the gas, in eV", "methods_and_checks": ["Plane-wave PAW DFT on slabs in the DFT code, with no zero-point terms. A learned potential proposed the structures, r²SCAN+rVV10 converged them, and any other method is a single point on those. This sort of step missed our check against measurements. Against 3 measured activation energies of hydrides' and HCl's sticking on Si(001) and Ge(001), with zero-point terms added and the lowest of our mechanisms for each, r²SCAN+rVV10 was off by 0.33 eV on average (98% of their mean size), and too low in each. On the same structures the error was 0.26 eV (77%) in HSE06-D3(BJ), 0.21 eV (62%) in rev-vdW-DF2, 0.19 eV (57%) in RPBE. An apparent activation energy of sticking is only a rough measure of the saddle's energy from the gas. RPBE has no dispersion term, so can put a state that dispersion binds, as it does a large adsorbed molecule, far too high. The methods' agreement is therefore also counted without it. A value “on a cluster” is a hybrid's on the slab, corrected to the named method on a cluster that is cut from it, and so isn't independent of that hybrid's."], "members": [{"member": "at the two atoms of one dimer (bare Ge and bare Ge)", "r²SCAN+rVV10": 0.05, "HSE06-D3(BJ)": -0.03, "rev-vdW-DF2": 0.22, "RPBE": 0.73, "ωB97M-V on a cluster": 0.18}, {"member": "at the two atoms of one dimer (bare Ge and bare Sn)", "note": "Its own record lists a doubt. Its barrier is out of a deeper well, in which a bond has already changed. Its reaction energy is for the product in which SiHCl₂ goes to the Ge atom and H to the Sn atom, and its other values are for a path on which SiHCl₂ goes to the Sn atom and H to the Ge atom.", "r²SCAN+rVV10": 0.04, "HSE06-D3(BJ)": -0.07, "rev-vdW-DF2": 0.18, "RPBE": 0.8, "ωB97M-V on a cluster": 0.08}], "agreement": {"margin": 0.03, "all methods but RPBE and ωB97M-V on a cluster": {"on_each_member's_sign": {"agree": 0, "disagree": 1, "too_close_to_tell": 1}, "on_each_pair's_order": {"agree": 0, "disagree": 0, "too_close_to_tell": 1}}, "all methods": {"on_each_member's_sign": {"agree": 0, "disagree": 1, "too_close_to_tell": 1}, "on_each_pair's_order": {"agree": 0, "disagree": 1}}, "HSE06-D3(BJ) against r²SCAN+rVV10": {"on_each_member's_sign": {"agree": 0, "disagree": 1, "too_close_to_tell": 1}, "on_each_pair's_order": {"agree": 0, "disagree": 0, "too_close_to_tell": 1}, "mean_difference": -0.095, "mean_absolute_difference_as_percent_of_the_mean_size": 211.1, "mean_absolute_difference_in_changes_between_members_as_percent_of_their_mean_size": null}, "rev-vdW-DF2 against r²SCAN+rVV10": {"on_each_member's_sign": {"agree": 2, "disagree": 0}, "on_each_pair's_order": {"agree": 0, "disagree": 0, "too_close_to_tell": 1}, "mean_difference": 0.155, "mean_absolute_difference_as_percent_of_the_mean_size": 344.4, "mean_absolute_difference_in_changes_between_members_as_percent_of_their_mean_size": null}, "RPBE against r²SCAN+rVV10": {"on_each_member's_sign": {"agree": 2, "disagree": 0}, "on_each_pair's_order": {"agree": 0, "disagree": 0, "too_close_to_tell": 1}, "mean_difference": 0.72, "mean_absolute_difference_as_percent_of_the_mean_size": 1600.0, "mean_absolute_difference_in_changes_between_members_as_percent_of_their_mean_size": null}, "ωB97M-V on a cluster against r²SCAN+rVV10": {"on_each_member's_sign": {"agree": 2, "disagree": 0}, "on_each_pair's_order": {"agree": 0, "disagree": 0, "too_close_to_tell": 1}, "mean_difference": 0.085, "mean_absolute_difference_as_percent_of_the_mean_size": 188.9, "mean_absolute_difference_in_changes_between_members_as_percent_of_their_mean_size": null}}}, {"quantity": "the adsorption energy, in eV", "methods_and_checks": ["Plane-wave PAW DFT on slabs in the DFT code, with no zero-point terms. A learned potential proposed the structures, r²SCAN+rVV10 converged them, and any other method is a single point on those. This sort of step missed our check against measurements. Against 3 measured activation energies of hydrides' and HCl's sticking on Si(001) and Ge(001), with zero-point terms added and the lowest of our mechanisms for each, r²SCAN+rVV10 was off by 0.33 eV on average (98% of their mean size), and too low in each. On the same structures the error was 0.26 eV (77%) in HSE06-D3(BJ), 0.21 eV (62%) in rev-vdW-DF2, 0.19 eV (57%) in RPBE. An apparent activation energy of sticking is only a rough measure of the saddle's energy from the gas. RPBE has no dispersion term, so can put a state that dispersion binds, as it does a large adsorbed molecule, far too high. The methods' agreement is therefore also counted without it. A value “on a cluster” is a hybrid's on the slab, corrected to the named method on a cluster that is cut from it, and so isn't independent of that hybrid's."], "members": [{"member": "at the two atoms of one dimer (bare Ge and bare Ge)", "r²SCAN+rVV10": -0.41, "HSE06-D3(BJ)": -0.58, "rev-vdW-DF2": -0.4, "RPBE": 0.22, "ωB97M-V on a cluster": -0.57}, {"member": "at the two atoms of one dimer (bare Ge and bare Sn)", "note": "Its own record lists a doubt. Its barrier is out of a deeper well, in which a bond has already changed. Its reaction energy is for the product in which SiHCl₂ goes to the Ge atom and H to the Sn atom, and its other values are for a path on which SiHCl₂ goes to the Sn atom and H to the Ge atom.", "r²SCAN+rVV10": -0.44, "HSE06-D3(BJ)": -0.61, "rev-vdW-DF2": -0.41, "RPBE": 0.22, "ωB97M-V on a cluster": -0.59}], "agreement": {"margin": 0.03, "all methods but RPBE and ωB97M-V on a cluster": {"on_each_member's_sign": {"agree": 2, "disagree": 0}, "on_each_pair's_order": {"agree": 0, "disagree": 0, "too_close_to_tell": 1}}, "all methods": {"on_each_member's_sign": {"agree": 0, "disagree": 2}, "on_each_pair's_order": {"agree": 0, "disagree": 0, "too_close_to_tell": 1}}, "HSE06-D3(BJ) against r²SCAN+rVV10": {"on_each_member's_sign": {"agree": 2, "disagree": 0}, "on_each_pair's_order": {"agree": 0, "disagree": 0, "too_close_to_tell": 1}, "mean_difference": -0.17, "mean_absolute_difference_as_percent_of_the_mean_size": 40.0, "mean_absolute_difference_in_changes_between_members_as_percent_of_their_mean_size": 0.0}, "rev-vdW-DF2 against r²SCAN+rVV10": {"on_each_member's_sign": {"agree": 2, "disagree": 0}, "on_each_pair's_order": {"agree": 0, "disagree": 0, "too_close_to_tell": 1}, "mean_difference": 0.02, "mean_absolute_difference_as_percent_of_the_mean_size": 4.7, "mean_absolute_difference_in_changes_between_members_as_percent_of_their_mean_size": 66.7}, "RPBE against r²SCAN+rVV10": {"on_each_member's_sign": {"agree": 0, "disagree": 2}, "on_each_pair's_order": {"agree": 0, "disagree": 0, "too_close_to_tell": 1}, "mean_difference": 0.645, "mean_absolute_difference_as_percent_of_the_mean_size": 151.8, "mean_absolute_difference_in_changes_between_members_as_percent_of_their_mean_size": 100.0}, "ωB97M-V on a cluster against r²SCAN+rVV10": {"on_each_member's_sign": {"agree": 2, "disagree": 0}, "on_each_pair's_order": {"agree": 0, "disagree": 0, "too_close_to_tell": 1}, "mean_difference": -0.155, "mean_absolute_difference_as_percent_of_the_mean_size": 36.5, "mean_absolute_difference_in_changes_between_members_as_percent_of_their_mean_size": 33.3}}}, {"quantity": "the reaction energy, in eV", "methods_and_checks": ["Plane-wave PAW DFT on slabs in the DFT code, with no zero-point terms. A learned potential proposed the structures, r²SCAN+rVV10 converged them, and any other method is a single point on those. This sort of step missed our check against measurements. Against 3 measured activation energies of hydrides' and HCl's sticking on Si(001) and Ge(001), with zero-point terms added and the lowest of our mechanisms for each, r²SCAN+rVV10 was off by 0.33 eV on average (98% of their mean size), and too low in each. On the same structures the error was 0.26 eV (77%) in HSE06-D3(BJ), 0.21 eV (62%) in rev-vdW-DF2, 0.19 eV (57%) in RPBE. An apparent activation energy of sticking is only a rough measure of the saddle's energy from the gas. RPBE has no dispersion term, so can put a state that dispersion binds, as it does a large adsorbed molecule, far too high. The methods' agreement is therefore also counted without it. A value “on a cluster” is a hybrid's on the slab, corrected to the named method on a cluster that is cut from it, and so isn't independent of that hybrid's."], "members": [{"member": "at the two atoms of one dimer (bare Ge and bare Ge)", "r²SCAN+rVV10": -1.81, "HSE06-D3(BJ)": -1.95, "rev-vdW-DF2": -1.41, "RPBE": -0.87, "ωB97M-V on a cluster": -1.91}, {"member": "at the two atoms of one dimer (bare Ge and bare Sn)", "note": "Its own record lists a doubt. Its barrier is out of a deeper well, in which a bond has already changed. Its reaction energy is for the product in which SiHCl₂ goes to the Ge atom and H to the Sn atom, and its other values are for a path on which SiHCl₂ goes to the Sn atom and H to the Ge atom.", "r²SCAN+rVV10": -1.52, "HSE06-D3(BJ)": -1.69, "rev-vdW-DF2": -1.11, "RPBE": -0.4}], "agreement": {"margin": 0.03, "all methods but RPBE and ωB97M-V on a cluster": {"on_each_member's_sign": {"agree": 2, "disagree": 0}, "on_each_pair's_order": {"agree": 1, "disagree": 0}}, "all methods": {"on_each_member's_sign": {"agree": 2, "disagree": 0}, "on_each_pair's_order": {"agree": 1, "disagree": 0}}, "HSE06-D3(BJ) against r²SCAN+rVV10": {"on_each_member's_sign": {"agree": 2, "disagree": 0}, "on_each_pair's_order": {"agree": 1, "disagree": 0}, "mean_difference": -0.155, "mean_absolute_difference_as_percent_of_the_mean_size": 9.3, "mean_absolute_difference_in_changes_between_members_as_percent_of_their_mean_size": 10.3}, "rev-vdW-DF2 against r²SCAN+rVV10": {"on_each_member's_sign": {"agree": 2, "disagree": 0}, "on_each_pair's_order": {"agree": 1, "disagree": 0}, "mean_difference": 0.405, "mean_absolute_difference_as_percent_of_the_mean_size": 24.3, "mean_absolute_difference_in_changes_between_members_as_percent_of_their_mean_size": 3.4}, "RPBE against r²SCAN+rVV10": {"on_each_member's_sign": {"agree": 2, "disagree": 0}, "on_each_pair's_order": {"agree": 1, "disagree": 0}, "mean_difference": 1.03, "mean_absolute_difference_as_percent_of_the_mean_size": 61.9, "mean_absolute_difference_in_changes_between_members_as_percent_of_their_mean_size": 62.1}}}]}